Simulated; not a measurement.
{"formula": "Cu3VSe4", "space_group": "P-43m", "property": "Seebeck coefficient against doping and temperature", "of": {"carriers": "electrons"}, "method": {"name": "Boltzmann equation at a constant relaxation time, on r²SCAN's bands with spin–orbit coupling", "program": "The DFT code and BoltzTraP2 26.3.1", "known_error": "In our tests on 18 doped crystals with gaps under 1 eV in r²SCAN, it missed 76 measured coefficients by 24 μV/K in the median, and nine in ten by under 100."}, "notes": ["BoltzTraP2 interpolated the bands from 77 k-points that symmetry leaves distinct, and misses further points near the edges by about 1 meV.", "Each mass is that of one parabolic band with as many electrons and the same conductivity or Seebeck coefficient. Those are of the electrons alone, and count the undoped crystal's own among them.", "While one sign of carrier conducts, the coefficient depends on how the relaxation time changes with energy, and not on its length. The second set of values has scattering in proportion to the density of states, which in doped crystals missed measurements by more, nearly always falling short, and sometimes had the wrong sign.", "Doping only moves the Fermi level in the static crystal's bands, which is crude at 10²¹ per cm³. Phonon drag and polarons are left out, and whether the crystal can be so doped or so heated isn't calculated.", "The remaining notes are on the crystal's structure and ground state.", "r²SCAN puts Cu's and Ag's filled d levels too high, so such a compound's gap is typically 0.6 to 1.1 eV too narrow, and can close."], "caution": "Some of these results are doubtful; see the notes after them.", "structure": {"cell": {"a": 5.582}, "sites": [["Cu", "3c", 0, 0.5, 0.5], ["V", "1b", 0.5, 0.5, 0.5], ["Se", "4e", 0.2573, 0.2573, 0.2573]], "relaxed_in": "r²SCAN", "starting_structure": "a calculated one from the Materials Project"}, "values": {"net_doping_per_cm3": [1e+18, 1e+19, 1e+20, 1e+21], "seebeck_coefficient_microvolt_per_K": {"300 K": [-672, -474, -280, -115], "600 K": [-764, -572, -374, -187], "900 K": [246, -509, -425, -233]}, "seebeck_coefficient_with_scattering_by_density_of_states_microvolt_per_K": {"300 K": [-602, -404, -211, -46], "600 K": [-676, -500, -304, -119], "900 K": [507, -220, -360, -174]}, "conductivity_over_relaxation_time_1e18_per_ohm_m_s": {"300 K": [0.014, 0.14, 1.3, 11], "600 K": [0.0093, 0.093, 0.91, 8.0], "900 K": [0.043, 0.075, 0.67, 6.2]}, "undoped_seebeck_coefficient_microvolt_per_K": {"600 K": 520, "900 K": 407}, "undoped_seebeck_coefficient_with_scattering_by_density_of_states_microvolt_per_K": {"600 K": 773, "900 K": 542}, "undoped_conductivity_over_relaxation_time_1e18_per_ohm_m_s": {"600 K": 0.0012, "900 K": 0.051}, "undoped_carriers_of_each_sign_per_cm3": {"600 K": 2.8e+16, "900 K": 1.4e+18}, "fermi_level_above_the_conduction_band_bottom_eV": {"300 K": [-0.14, -0.08, -0.02, 0.07], "600 K": [-0.35, -0.23, -0.11, 0.03], "900 K": [-0.53, -0.4, -0.22, -0.03]}, "conductivity_mass_in_electron_masses": {"300 K": [2.1, 2.1, 2.1, 2.6], "600 K": [3.0, 3.0, 3.1, 3.5], "900 K": [4.1, 4.1, 4.2, 4.5]}, "seebeck_mass_in_electron_masses": {"300 K": [4.0, 4.0, 4.0, 4.3], "600 K": [4.3, 4.3, 4.3, 4.3], "900 K": [4.3, 4.3, 4.3, 4.2]}, "highest_power_factor_over_relaxation_time_1e10_W_per_m_K2_s": {"300 K": 15, "600 K": 28, "900 K": 34}, "doping_at_that_power_factor_per_cm3": {"300 K": 6e+20, "600 K": 1e+21, "900 K": 1e+21}, "seebeck_coefficient_at_that_power_factor_microvolt_per_K": {"300 K": -150, "600 K": -187, "900 K": -233}, "gap_of_these_bands_eV": 0.97}, "ground_state": {"method": "r²SCAN", "program": "dft", "energy_above_hull_meV_per_atom": 0, "magnetic_order": "none"}, "notes_on_the_results": {"notes": ["The undoped crystal's own electrons and holes change the coefficient by 10 μV/K or more up to 10¹⁹ per cm³ at 900 K, and the second set's often at heavier doping and lower temperature too. Those values, of which some even have their sign reversed, hang on the gap, and on giving electrons and holes the same relaxation time. r²SCAN usually makes a gap too narrow. HSE06 gives these bands a gap of 1.69 eV.", "The bands have a gap of 0.97 eV, against a gap of 0.99 eV without spin–orbit coupling.", "Within 0.3 eV of their bottom, the conduction bands have minima at X (3 valleys), at Γ (one valley, 0.10 eV higher), at a point near k = (0.5, 0.5, 0.11) (6 valleys, with one spin, 0.20 eV higher) and at M (3 valleys, 0.28 eV higher). Here k is in the reciprocal axes of the conventional cell. Valleys with a barrier of under 15 meV between them count as one. Where the coupling parts the spins, a valley that is named for a point may lie beside it.", "The undoped values hang on the gap, and the coefficient above all on the assumption that electrons and holes have the same relaxation time. At 600 K they hold only for a perfect crystal, since a real one's defects can outnumber so few carriers. At 300 K the gap is too wide for the sums to give them.", "The highest power factor is sought among the dopings of 10¹⁷ to 10²¹ per cm³ that give the coefficient the carriers' own sign, and leave the Fermi level within 0.5 eV of the gap. At 600 and 900 K it is still rising at one of those limits."]}, "run_times": {"this_property": ["r²SCAN+SOC single point with band energies, 2 runs (8 atoms, 108 k-points): 17 s (bands at 19 k-points) and 29 s (bands at 81 k-points) on 16 vCPUs (AMD EPYC).", "r²SCAN+SOC single point with band energies (8 atoms, 108 k-points, bands at 17 k-points): 39 s on 4 vCPUs (AMD EPYC).", "BoltzTraP2, band interpolation and Boltzmann transport (8 atoms, 16 bands, 77 irreducible k-points): 7 s on 4 vCPUs (Intel Xeon).", "BoltzTraP2, band interpolation and search for valleys (8 atoms, 16 bands, 77 irreducible k-points): 3 s on 4 vCPUs (Intel Xeon).", "Together these used 16 vCPU-minutes."]}}